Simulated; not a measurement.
{"formula": "Rb3Tl(SeO4)2", "space_group": "P-3m1", "property": "band gap", "method": {"name": "HSE06, without phonons or spin–orbit coupling, but for the values that name the coupling", "program": "dft", "known_error": "In our tests on 56 compounds of Tl, Pb or Bi, HSE06 without spin–orbit coupling missed the measured gap by 0.5 eV on average, and was usually too wide."}, "notes": ["The change that spin–orbit coupling makes to the gap is from HSE06 made self-consistent with it.", "In our tests on 16 gaps under 4 eV, HSE06 with the coupling was 0.2 eV narrower than measured on average, and it can be 1 eV narrower in an ionic crystal."], "values": {"band_gap_eV": 4.83, "gap_type": "indirect", "valence_top_at": "H", "conduction_bottom_at": "A", "least_direct_gap_eV": 5.4, "least_direct_gap_at": "M", "band_gap_with_spin_orbit_eV": 4.68, "least_direct_gap_with_spin_orbit_eV": 5.24}, "structure": {"cell": {"a": 6.24, "c": 8.054}, "sites": [["Rb", "1a", 0, 0, 0], ["Rb", "2d", "1/3", "2/3", 0.33], ["Tl", "1b", 0, 0, 0.5], ["Se", "2d", "1/3", "2/3", 0.7926], ["O", "2d", "1/3", "2/3", 0.9951], ["O", "6i", 0.1902, 0.8098, 0.7182]], "relaxed_in": "r²SCAN", "starting_structure": "a calculated one from the Alexandria database"}, "ground_state": {"method": "r²SCAN", "program": "dft", "energy_above_hull_meV_per_atom": 19, "band_gap_eV": 3.98, "band_gap_with_spin_orbit_eV": 3.84, "magnetic_order": "none"}, "run_times": {"this_property": ["HSE06 single point with band energies, 2 runs (14 atoms, 18 k-points): 6 s (bands at 1 k-point) and 17 s (bands at 2 k-points) on 16 vCPUs.", "HSE06+SOC single point with band energies (14 atoms, 18 k-points, bands at 1 k-point): 71 s on 16 vCPUs (Intel Xeon).", "Together these used 25 vCPU-minutes."]}}